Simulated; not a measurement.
{"formula": "Ta2Nb3W3", "space_group": "Immm", "property": "Bader charges", "method": {"name": "r²SCAN, with Bader's analysis of the density", "program": "our DFT code", "known_error": "In our tests on over 100 crystals, our DFT code's and VASP's mean charges of an element differed by 0.01 e in the median, and by about 0.3 e at most, in perchlorates, where our DFT code's match a calculation with all the electrons."}, "notes": ["Sites are numbered by element in the order of the structure's list, and are given only where an element's atoms differ by 0.05 e or more.", "A Bader charge is not an oxidation state: in a salt it's usually smaller, and in an alloy it also counts how the atoms share the space.", "Our own script averages the atoms' charges, and gives any maximum of the density on a bond between two like atoms of a non-metal or metalloid to those atoms.", "Electrons between the atoms, as in an electride, count as an atom's unless the density has a maximum there.", "The values leave out spin–orbit coupling."], "values": {"mean_charges_e": {"Ta": 0.22, "Nb": 0.62, "W": -0.77}, "charges_of_unlike_sites_e": {"Nb1": 0.68, "Nb2": 0.59, "W1": -0.71, "W2": -0.8}, "mean_basin_volumes_Å3": {"Ta": 16.8, "Nb": 14.8, "W": 19.7}}, "structure": {"cell": {"a": 3.25, "b": 4.654, "c": 18.121}, "sites": [["Ta", "4i", 0, 0, 0.2467], ["Nb", "2a", 0, 0, 0], ["Nb", "4j", 0.5, 0, 0.3776], ["W", "2c", 0.5, 0.5, 0], ["W", "4j", 0.5, 0, 0.1251]], "relaxed_in": "r²SCAN", "starting_structure": "a calculated one from the Alexandria database"}, "ground_state": {"method": "r²SCAN", "program": "our DFT code", "energy_above_hull_meV_per_atom": 42, "magnetic_order": "none"}, "run_times": {"this_property": ["Our DFT code, r²SCAN single point with Bader charges (8 atoms, 640 k-points): 47 s on 4 vCPUs (AMD EPYC)."]}}